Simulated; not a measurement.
{"formula": "SrCu2O3", "space_group": "Cmmm", "property": "a calculation that gave no result", "of": {"calculation": "a core-hole calculation", "settings": {"element": "Cu", "functional": "hse06"}}, "method": {"name": "a core-hole calculation in HSE06, for the crystal as relaxed in r²SCAN", "program": "dft"}, "notes": ["The remaining notes are on the crystal's structure and ground state.", "The measured crystal that matches it was made under high pressure, and may be only metastable at normal pressure.", "r²SCAN can choose the wrong magnetic order, or give one to a crystal that really has none."], "caution": "The crystal's structure or ground state is in some doubt; see the notes after the results.", "structure": {"cell": {"a": 3.92, "b": 11.526, "c": 3.504}, "sites": [["Sr", "2a", 0, 0, 0], ["Cu", "4j", 0, 0.3347, 0.5], ["O", "2c", 0.5, 0, 0.5], ["O", "4j", 0, 0.1703, 0.5]], "relaxed_in": "r²SCAN", "starting_structure": "a calculated one from the Materials Project"}, "ground_state": {"method": "r²SCAN", "program": "dft", "energy_above_hull_meV_per_atom": 8, "magnetic_order": "antiferromagnetic"}, "notes_on_the_results": {"notes": ["The supercell needed more memory than a run is given here.", "The remaining notes are on the crystal's structure and ground state.", "The crystal's relaxation began in space group Pmmn with 12 atoms in the primitive cell, and ended within 0.03 Å of the higher symmetry of space group Cmmm.", "Without a U, the gap in r²SCAN of a compound with moments on an open d shell can be several times too narrow."]}, "run_times": {"this_calculation": ["HSE06 single point (24 atoms, 32 k-points, spin-polarised): 1.8 min on 16 vCPUs (Intel Xeon).", "PBEsol+U DFPT permittivity and Born charges with their ground state (24 atoms, 100 k-points, 400-point k-mesh for the field's response in a reduced basis, spin-polarised): 12 min on 32 vCPUs (AMD EPYC).", "pydefect, image-charge correction: 3 s on 4 vCPUs (AMD EPYC).", "HSE06 ΔSCF core-level binding energy from a ground state and a core-hole run, out of memory (96 atoms, 8 k-points, spin-polarised): 21 s on 32 vCPUs (AMD EPYC).", "Together these used 7.0 vCPU-hours."]}}